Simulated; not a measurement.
{"formula": "C14H13Cl2NO3", "space_group": "P-1", "property": "orbital make-up of the electronic states", "method": {"name": "r²SCAN+rVV10, with Löwdin's projections of the states", "program": "our DFT code", "known_error": "In our tests on 61 crystals, our DFT code and VASP agreed within 0.05 eV on a centre and 1 point on a share nine times in ten, but another choice of orbitals often changes a share by 10 to 60% of itself, and typically moves a centre by 0.1 eV, or by 0.3 for an early metal's d and 0.7 for a metal's p."}, "notes": ["Our DFT code projects the states on free atoms' orbitals, made orthogonal by Löwdin's method, and our own script averages over energy, so counts and shares are approximate.", "A shell's centre is the mean energy of the middle 80% of its filled states, over all its element's atoms, and its marks are the means around their 10% and 90% points. Its count includes its share of the bonds, so a formally empty shell has one too.", "Energies are from the valence-band top, and states are counted down to −12 eV. A shell may have gaps between its marks, so its centre is a mean and needn't be a level. Weight in a distant band can pull a mark far out, and the centre too.", "The shares of the highest filled and the lowest empty state are means over any states that are degenerate with them. Those within 0.3 eV can differ, since a flatter band nearby can outweigh that state.", "The rest of the states lies in shells that aren't named, such as most elements' outer s, or in no orbital, as between the atoms.", "The remaining notes are on the crystal's structure and ground state.", "In a crystal of molecules, the gap in r²SCAN+rVV10 was typically 35 to 45% narrower than by G₀W₀ in our tests."], "caution": "Some of these results are doubtful; see the notes after them.", "structure": {"cell": {"a": 8.327, "b": 8.96, "c": 11.496, "alpha": 63.91, "beta": 74.61, "gamma": 61.65}, "sites": [["C", "2i", 0.0034, 0.141, 0.1061], ["C", "2i", 0.0508, 0.5764, 0.8103], ["C", "2i", 0.1386, 0.8242, 0.7827], ["C", "2i", 0.1343, 0.3109, 0.1516], ["C", "2i", 0.1568, 0.1835, 0.1036], ["C", "2i", 0.2041, 0.6297, 0.7921], ["C", "2i", 0.247, 0.4877, 0.4281], ["C", "2i", 0.2472, 0.3863, 0.3651], ["C", "2i", 0.27, 0.1676, 0.7645], ["C", "2i", 0.2951, 0.6338, 0.3546], ["C", "2i", 0.2936, 0.4282, 0.2322], ["C", "2i", 0.2956, 0.3251, 0.1594], ["C", "2i", 0.347, 0.6763, 0.2231], ["C", "2i", 0.3467, 0.5718, 0.1633], ["H", "2i", 0.0598, 0, 0.1125], ["H", "2i", 0.057, 0.7715, 0.9882], ["H", "2i", 0.0769, 0.9207, 0.6903], ["H", "2i", 0.1627, 0.1969, 0.7098], ["H", "2i", 0.2127, 0.4536, 0.5315], ["H", "2i", 0.255, 0.8471, 0.7853], ["H", "2i", 0.2601, 0.073, 0.8637], ["H", "2i", 0.2926, 0.6066, 0.7072], ["H", "2i", 0.2886, 0.5331, 0.875], ["H", "2i", 0.3895, 0.7868, 0.1689], ["H", "2i", 0.3872, 0.6037, 0.0604], ["H", "2i", 0.404, 0.1088, 0.7175], ["H", "2i", 0.4034, 0.1396, 0.0601], ["O", "2i", 0.2565, 0.3324, 0.7644], ["O", "2i", 0.3164, 0.0908, 0.0564], ["O", "2i", 0.4466, 0.2512, 0.1037], ["N", "2i", 0.0749, 0.4279, 0.8028], ["Cl", "2i", 0.1895, 0.2021, 0.4556], ["Cl", "2i", 0.2937, 0.7657, 0.4295]], "relaxed_in": "r²SCAN+rVV10", "starting_structure": "a measured one from the Crystallography Open Database"}, "values": {"filled_shells": {"C 2p": {"electrons_per_atom": 2.7, "centre_eV": -5.51, "lower_mark_eV": -9.8, "upper_mark_eV": -1.8}, "H 1s": {"electrons_per_atom": 0.6, "centre_eV": -5.7, "lower_mark_eV": -10.1, "upper_mark_eV": -3.0}, "O 2p": {"electrons_per_atom": 4.4, "centre_eV": -4.86, "lower_mark_eV": -8.9, "upper_mark_eV": -1.1}, "N 2p": {"electrons_per_atom": 3.2, "centre_eV": -3.65, "lower_mark_eV": -7.8, "upper_mark_eV": -0.5}, "Cl 3p": {"electrons_per_atom": 5.1, "centre_eV": -3.71, "lower_mark_eV": -7.0, "upper_mark_eV": -1.9}}, "shares_within_0.3_eV_of_the_valence_band_top_percent": {"O 2p": 37, "C 2p": 37, "N 2p": 18, "H 1s": 5, "Cl 3p": 1, "the rest": 2}, "shares_within_0.3_eV_of_the_conduction_band_bottom_percent": {"C 2p": 67, "O 2p": 24, "H 1s": 3, "Cl 3p": 1, "the rest": 5}, "shares_of_the_highest_filled_state_percent": {"O 2p": 38, "C 2p": 36, "N 2p": 19, "H 1s": 5, "Cl 3p": 1, "the rest": 1}, "shares_of_the_lowest_empty_state_percent": {"C 2p": 67, "O 2p": 23, "H 1s": 4, "Cl 3p": 1, "the rest": 5}}, "ground_state": {"method": "r²SCAN+rVV10", "program": "our DFT code", "energy_above_hull_meV_per_atom": 321, "magnetic_order": "none"}, "notes_on_the_results": {"notes": ["What a shell has below the lowest energy that is counted, as in the 2s bands of N, O and F, is left out, so its count can be short. That limit may run through a band here, so the marks and centres of H 1s may depend on it.", "The remaining notes are on the crystal's structure and ground state.", "Its volume ends 7% smaller than in the measured structure from which it began. The calculation leaves out thermal and zero-point expansion."]}, "run_times": {"this_property": ["Our DFT code, r²SCAN+rVV10 single point with density of states (66 atoms, 48 k-points, 384-point k-mesh for the density of states): 2.7 min on 16 vCPUs (AMD EPYC)."]}}